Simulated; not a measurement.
{"formula": "CuFe2(P2O7)2", "space_group": "P2_1/c", "property": "band gap and magnetic moments under pressure", "method": {"name": "r²SCAN+U (U = 2.5 eV on Fe), from cells of slightly less and more volume with the shape and atoms relaxed, at 0 K", "program": "dft", "known_error": "In our tests of r²SCAN on nine mostly stiff crystals without moments, the gap's dE/d ln V was on average 1.0 eV from the measured one and its dE/dP 7 meV per GPa, though a soft crystal's error per GPa can be many times that, and those tests say nothing of a magnet's slopes."}, "notes": ["The remaining notes are on the crystal's structure and ground state.", "r²SCAN+U can choose the wrong magnetic order, or give one to a crystal that really has none."], "caution": "Some of these results are doubtful; see the notes after them.", "values": {"gap_slope_with_pressure_meV_per_GPa": 18.9, "gap_slope_with_log_volume_eV": -1.15, "least_direct_gap_slope_with_log_volume_eV": null, "log_moment_slope_with_log_volume": 0.02, "hydrostatic_bulk_modulus_GPa": 60.6}, "structure": {"cell": {"a": 6.61, "b": 5.182, "c": 16.807, "beta": 111.15}, "sites": [["Cu", "2a", 0, 0, 0], ["Fe", "4e", 0.2168, 0.2455, 0.8801], ["P", "4e", 0.1143, 0.2485, 0.6678], ["P", "4e", 0.4507, 0.2237, 0.5949], ["O", "4e", 0.018, 0.5274, 0.8827], ["O", "4e", 0.0382, 0.5061, 0.6185], ["O", "4e", 0.1267, 0.223, 0.2579], ["O", "4e", 0.2588, 0.1989, 0.013], ["O", "4e", 0.3576, 0.2183, 0.6707], ["O", "4e", 0.3698, 0.5815, 0.3808], ["O", "4e", 0.4787, 0.0495, 0.4128]], "relaxed_in": "r²SCAN+U (U = 2.5 eV on Fe)", "starting_structure": "a measured one from the Crystallography Open Database"}, "ground_state": {"method": "r²SCAN+U", "program": "dft", "energy_above_hull_meV_per_atom": 0, "band_gap_eV": 1.92, "magnetic_order": "ferrimagnetic", "kind_of_order_is_decided_in_this_method": false}, "notes_on_the_results": {"notes": ["With 2% less and more volume (steps of 0.02 in ln V), and the shape and atoms relaxed, in the same magnetic order, the pressure changes by +1.24 and −1.18 GPa, which is a bulk modulus of 60.6 GPa. Each 1% of volume changes a by 0.28%, b by 0.39% and c by 0.24%, and the angles too.", "The r²SCAN+U gap changes by +20 meV when squeezed and by −25 meV when stretched, so dE/d ln V is −1.15 eV and dE/dP is 18.9 meV per GPa.", "The least direct gap changes by +56 meV when squeezed and by −73 meV when stretched. Those make no single slope. The squeezed side alone gives a dE/d ln V of −2.81 eV and the stretched side −3.67, and neither counts as a result.", "The integral of the spin density's size, which is 0.51 μB per atom, changes by −0.05% when squeezed and by +0.05% when stretched, so d ln m/d ln V is 0.02. The net moment doesn't change.", "The remaining notes are on the crystal's structure and ground state.", "The magnetic order is undecided, since the lowest states are too close to rank with confidence.", "The crystal has moments on Cu, which has no U, and in our tests on such compounds the gap in r²SCAN+U was typically a third of HSE06's."]}, "run_times": {"this_property": ["r²SCAN+U relaxation in a fixed cell, 7 runs (42 atoms, 72 k-points, spin-polarised): from 55 s (2 steps) to 2.2 min (6 steps) on 16 vCPUs (AMD EPYC), summing to 12 min.", "r²SCAN+U single point with band energies, 3 runs (42 atoms, 72 k-points, spin-polarised): from 59 s (bands at 41 k-points) to 67 s (bands at 42 k-points) on 16 vCPUs (AMD EPYC), summing to 3.1 min.", "Together these used 4.1 vCPU-hours."]}}